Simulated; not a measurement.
{"formula": "Ca2MnPd3As4", "space_group": "P-4m2", "property": "relaxed structure and formation energy", "method": {"name": "r²SCAN", "program": "dft", "known_error": "On magnetic metals in our tests, it missed measured formation enthalpies by 0.08 eV per atom and volumes by 2% on average. Its competing phases and elements may have used any of our builds. Put on one zero, their energies agreed within 0.13 meV per atom in nine of ten, but about one magnetic run in fifty ended in another state."}, "notes": ["A learned potential took the relaxation's first steps, and DFT finished it. No distortion of lower symmetry was looked for, except any that an order of spins or orbitals brings, so the crystal may be unstable against one.", "The hull is built from a list of measured and predicted phases of these elements, in the same method. Most of those were relaxed by a learned potential and then loosely by DFT, which in a few left the potential's cell as it was.", "In our tests the cohesive energies of 22 transition metals missed by 0.4 eV per atom on average, and a compound carries its elements' errors in proportion.", "The states at the Fermi level are averaged over about 0.1 eV.", "A label such as Pd1 counts that element's sites, in the structure's order.", "Our list of phases has no other structure of this formula, so none was compared.", "A non-collinear magnetic order, of which none was calculated, may be lower.", "r²SCAN can give a metal moments that are too large, or that the real one lacks, and can choose the wrong order."], "caution": "Some of these results are doubtful; see the notes after them.", "values": {"formation_energy_eV_per_atom": -0.789, "energy_above_hull_meV_per_atom": 51, "cohesive_energy_eV_per_atom": 3.91, "band_gap_eV": 0.0, "states_at_fermi_level_per_eV_per_atom": 0.39, "unenhanced_sommerfeld_coefficient_mJ_per_K2_per_mol_of_atoms": 0.91, "density_g_per_cm3": 6.55, "volume_Å3_per_atom": 19.13, "magnetic_order": "antiferromagnetic", "kind_of_order_is_decided_in_this_method": true, "net_moment_μB_per_formula_unit": 0.0, "dimensions_of_bonding": 3, "is_polar": false, "nearest_neighbours_Å": {"Pd–As": 2.47, "Mn–As": 2.58, "Ca–As": 3.21}, "neighbours": {"Ca": "8 As (4 at 3.21 and 4 at 3.42 Å) and 4 Pd at 3.22 Å", "Mn": "4 As at 2.58 Å and 4 Pd at 2.97 Å [MnAs₄ tetrahedron]", "Pd1": "4 As at 2.58 Å and 4 Mn at 2.97 Å [PdAs₄ tetrahedron]", "Pd2": "5 As (1 at 2.47 and 4 at 2.55 Å)", "As1 and As2": "4 Pd at 2.55 Å, 4 As at 2.97 Å and 4 Ca at 3.42 Å", "As3": "3 Pd (1 at 2.47 and 2 at 2.58 Å), 2 Mn at 2.58 Å and 4 Ca at 3.21 Å"}, "shortest_distances_of_other_pairs_Å": {"Ca–Mn": 3.44}, "lowest_mixture_of_other_formulas": [{"formula": "Ca2Pd3As3", "space_group": "Immm", "share_of_atoms": 0.48, "formation_energy_eV_per_atom": -0.917, "structure_is_by_analogy": true}, {"formula": "CaMn2As2", "space_group": "P-3m1", "share_of_atoms": 0.25, "formation_energy_eV_per_atom": -0.918, "structure_is_from": "the Materials Project"}, {"formula": "CaPd3As2", "space_group": "C2/m", "share_of_atoms": 0.18, "formation_energy_eV_per_atom": -0.775, "structure_is_from": "Alexandria"}, {"formula": "PdAs2", "space_group": "Pa-3", "share_of_atoms": 0.09, "formation_energy_eV_per_atom": -0.345, "structure_is_from": "the Materials Project"}], "energy_above_that_mixture_meV_per_atom": 51}, "structure": {"cell": {"a": 4.202, "c": 10.833}, "sites": [["Ca", "2g", 0, 0.5, 0.2513], ["Mn", "1a", 0, 0, 0], ["Pd", "1b", 0.5, 0.5, 0], ["Pd", "2g", 0, 0.5, 0.6331], ["As", "1c", 0.5, 0.5, 0.5], ["As", "1d", 0, 0, 0.5], ["As", "2g", 0, 0.5, 0.8613]], "relaxed_in": "r²SCAN", "before_relaxation": {"source": "a calculated one from the Alexandria database", "space_group": "P-4m2", "cell": {"a": 4.243, "c": 10.776}, "sites": [["Ca", "2g", 0, 0.5, 0.2489], ["Mn", "1a", 0, 0, 0], ["Pd", "1b", 0.5, 0.5, 0], ["Pd", "2g", 0, 0.5, 0.6357], ["As", "1c", 0.5, 0.5, 0.5], ["As", "1d", 0, 0, 0.5], ["As", "2g", 0, 0.5, 0.8663]]}}, "notes_on_the_results": {"notes": ["Through its 8 As, Ca shares faces with 4 Ca and 5 Pd, edges with 4 Ca, 2 Mn and 2 Pd, and corners with 4 Ca, 4 Mn and 8 Pd. Through its 4 As, Mn shares edges with 4 Ca and 4 Pd, and corners with 8 Ca, 4 Mn (Mn–As–Mn 109°) and 4 Pd. Through its 4 As, Pd1 shares edges with 4 Ca and 4 Mn, and corners with 8 Ca and 8 Pd (Pd–As–Pd 109 to 126°). Through its 5 As, Pd2 shares faces with 5 Ca, edges with 4 Pd, and corners with 4 Ca, 2 Mn and 6 Pd (Pd–As–Pd 111 to 126°).", "The formation energy is relative to fcc Ca, antiferromagnetic δ-Mn (lower in r²SCAN than its usual form), fcc Pd (ferromagnetic in r²SCAN, unlike the real metal; the moments lower that metal by about 10 meV per Pd atom) and black As (not its usual form).", "In its magnetic order, a distortion strains the crystal by up to 0.6% and shifts atoms by up to 0.03 Å, which is averaged out in the structure that is given."]}, "run_times": {"relaxation_and_ground_state": ["The learned potential PET-OMat, first guess at the structure, which DFT may not use (10 atoms): 11 s on 4 vCPUs (AMD EPYC).", "r²SCAN single point, 6 runs (10 atoms, spin-polarised): from 16 s (64 k-points) to 56 s (432 k-points) on 4 vCPUs (AMD EPYC), summing to 2.8 min.", "r²SCAN single point, 9 runs (spin-polarised): from 18 s (20 atoms, 100 k-points, light settings) to 64 s (40 atoms, 64 k-points, light settings) on 16 vCPUs (AMD EPYC), summing to 4.8 min.", "r²SCAN relaxation, 3 runs (spin-polarised): from 22 s (10 atoms, 196 k-points, 6 steps) to 1.8 min (20 atoms, 288 k-points, 5 steps) on 16 vCPUs (AMD EPYC), summing to 3.2 min.", "r²SCAN single point with band energies (20 atoms, 288 k-points, bands at 104 k-points, spin-polarised): 1.8 min on 16 vCPUs (AMD EPYC).", "Together these used 2.8 vCPU-hours."]}}